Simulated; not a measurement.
{"formula": "Fe3AuAl4", "space_group": "P4/mmm", "property": "orbital make-up of the electronic states", "method": {"name": "r²SCAN, with Löwdin's projections of the states", "program": "our DFT code", "known_error": "In our tests on 61 crystals, our DFT code and VASP agreed within 0.05 eV on a centre and 1 point on a share nine times in ten, but another choice of orbitals often changes a share by 10 to 60% of itself, and typically moves a centre by 0.1 eV, or by 0.3 for an early metal's d and 0.7 for a metal's p."}, "notes": ["Our DFT code projects the states on free atoms' orbitals, made orthogonal by Löwdin's method, and our own script averages over energy, so counts and shares are approximate.", "A shell's centre is the mean energy of the middle 80% of its filled states, over all its element's atoms, and its marks are the means around their 10% and 90% points. Its count includes its share of the bonds, so a formally empty shell has one too.", "Energies are from the Fermi level, and states are counted down to −12 eV, or −17 for Al 3p. A shell may have gaps between its marks, so its centre is a mean and needn't be a level. Weight in a distant band can pull a mark far out, and the centre too.", "Densities of states are of both spins, and are converged to about 5%, except beside narrow peaks and in dips. Those at the Fermi level are averaged over about 0.1 eV, so beside a steep edge they take in its tail.", "The rest of the states lies in shells that aren't named, such as most elements' outer s, or in no orbital, as between the atoms. Most metals' empty p shells aren't projected on, so their neighbours' counts and shares take in part of that weight.", "These states are calculated without spin–orbit coupling, which would split Au 5d.", "The remaining notes are on the crystal's structure and ground state.", "r²SCAN puts the magnetic metals Cr, Fe and Co too low in energy beside many of their compounds, so one that has been made can seem unstable, most of all where that element is among its competing phases.", "r²SCAN can give a metal moments that are too large, or that the real one lacks, and can choose the wrong order."], "caution": "The crystal's structure or ground state is in some doubt; see the notes after the results.", "values": {"filled_shells": {"Fe 3d": {"electrons_per_atom": 7.0, "centre_eV": -1.89, "lower_mark_eV": -3.9, "upper_mark_eV": -0.4}, "Au 5d": {"electrons_per_atom": 9.5, "centre_eV": -6.18, "lower_mark_eV": -7.3, "upper_mark_eV": -3.8}, "Al 3p": {"electrons_per_atom": 2.4, "centre_eV": -4.2, "lower_mark_eV": -8.3, "upper_mark_eV": -1.1}}, "states_at_the_fermi_level_per_eV_per_atom": 0.61, "mean_states_per_eV_per_atom_in_ranges_from_the_fermi_level": {"−1.5 to 0 eV": 0.93, "−0.3 to 0 eV": 0.71, "0 to 0.3 eV": 0.34, "0 to 1.5 eV": 0.38}, "shares_at_the_fermi_level_percent": {"Fe 3d": 80, "Al 3p": 11, "Au 5d": 2, "the rest": 7}, "states_at_the_fermi_level_per_eV_per_atom_of_its_element": {"Fe 3d": 1.31, "Au 5d": 0.075, "Al 3p": 0.13}}, "structure": {"cell": {"a": 4.108, "c": 6.222}, "sites": [["Fe", "1a", 0, 0, 0], ["Fe", "1b", 0, 0, 0.5], ["Fe", "1c", 0.5, 0.5, 0], ["Au", "1d", 0.5, 0.5, 0.5], ["Al", "4i", 0, 0.5, 0.2206]], "relaxed_in": "r²SCAN", "starting_structure": "a calculated one from the Alexandria database"}, "ground_state": {"method": "r²SCAN", "program": "our DFT code", "energy_above_hull_meV_per_atom": 85, "magnetic_order": "ferrimagnetic"}, "notes_on_the_results": {"notes": ["Within 1.5 eV of the Fermi level the density of states, per eV and atom and averaged over about 0.1 eV, is highest (1.11) at −0.50 eV. Within 1.5 eV of the Fermi level it is lowest (0.20) at +0.35 eV.", "The remaining notes are on the crystal's structure and ground state.", "Against the structure on which the magnetic orders were first compared, the lowest one's relaxation strains the crystal by up to 1.8%."]}, "run_times": {"this_property": ["Our DFT code, r²SCAN single point with density of states (8 atoms, 486 k-points, 2,816-point k-mesh for the density of states, spin-polarised): 24 s on 16 vCPUs (AMD EPYC)."]}}